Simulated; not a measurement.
{"series": "A free film of tetragonal (P4₂/nmc) ZrO2 with (101) faces, 6 layers of cations thick, at its crystal's own lattice, bare", "what_changes": "the cell, in which a larger one allows more reconstructions", "about": "These values are gathered from the members' own records, and the series may have further members that aren't given here. A pair of members is compared in the methods that have both. The methods disagree on it if two put it in opposite orders, each by more than any stated margin, and it's otherwise too close to tell if one is within that margin. Signs are counted likewise. A percentage is null where the mean size is within the margin. Agreement between methods doesn't show that they're right.", "quantities": [{"quantity": "the mean surface energy of its two faces, in J/m²", "methods_and_checks": ["Single points, in VASP unless another code is named, on r²SCAN+rVV10 structures that the learned potential PET-MAD searched, at 0 K with static nuclei. One-shot HSE06 is HSE06's energy and levels on r²SCAN+rVV10's orbitals, without self-consistency. r²SCAN+rVV10's bare surface energies, as means over Wulff shapes, against 17 measured on oxides, nearly all by calorimetry on powders: 28% off on average (our mark is 25%), and 7 are too large in size; the changes between them are 79% off (mark 50%), and 37 of 49 go the right way. This missed our marks. The measurements disagree too: monoclinic ZrO2 has 3.45 J/m² by its heat of solution (Radha et al., 2009), and 1.93 by that of adsorbing water (Drazin and Castro, 2015). r²SCAN+rVV10's shifts of the outer atoms, against 18 from diffraction on TiO2, Al2O3, MgO and ZnO: 64% off on average (our mark is 40%), and 12 are too large in size; 16 of 18 have the right sign. This missed our marks. A search with twice the effort, from another seed, found a lower form, by over 0.02 J/m², in 0 of 40 bare films that keep their phase. The largest gain was 0.00 J/m², or 0% of their mean surface energy. The records give the forms so found, but a film with no such start may have missed as much."], "members": [{"member": "1×1", "r²SCAN+rVV10": 1.463, "r²SCAN": 1.24, "PBEsol": 1.192, "LDA": 1.412, "one-shot HSE06": 1.162}, {"member": "1×2", "r²SCAN+rVV10": 1.444, "r²SCAN": 1.216, "PBEsol": 1.165, "LDA": 1.393, "one-shot HSE06": 1.122}], "agreement": {"margin": 0.02, "all methods": {"on_each_member's_sign": {"agree": 2, "disagree": 0}, "on_each_pair's_order": {"agree": 0, "disagree": 0, "too_close_to_tell": 1}}, "r²SCAN against r²SCAN+rVV10": {"on_each_member's_sign": {"agree": 2, "disagree": 0}, "on_each_pair's_order": {"agree": 0, "disagree": 0, "too_close_to_tell": 1}, "mean_difference": -0.226, "mean_absolute_difference_as_percent_of_the_mean_size": 15.5, "mean_absolute_difference_in_changes_between_members_as_percent_of_their_mean_size": null}, "PBEsol against r²SCAN+rVV10": {"on_each_member's_sign": {"agree": 2, "disagree": 0}, "on_each_pair's_order": {"agree": 0, "disagree": 0, "too_close_to_tell": 1}, "mean_difference": -0.275, "mean_absolute_difference_as_percent_of_the_mean_size": 18.9, "mean_absolute_difference_in_changes_between_members_as_percent_of_their_mean_size": null}, "LDA against r²SCAN+rVV10": {"on_each_member's_sign": {"agree": 2, "disagree": 0}, "on_each_pair's_order": {"agree": 0, "disagree": 0, "too_close_to_tell": 1}, "mean_difference": -0.051, "mean_absolute_difference_as_percent_of_the_mean_size": 3.5, "mean_absolute_difference_in_changes_between_members_as_percent_of_their_mean_size": null}, "one-shot HSE06 against r²SCAN+rVV10": {"on_each_member's_sign": {"agree": 2, "disagree": 0}, "on_each_pair's_order": {"agree": 0, "disagree": 0, "too_close_to_tell": 1}, "mean_difference": -0.311, "mean_absolute_difference_as_percent_of_the_mean_size": 21.4, "mean_absolute_difference_in_changes_between_members_as_percent_of_their_mean_size": null}}}, {"quantity": "the film's energy over the compound's usual crystal, in meV per cation", "methods_and_checks": ["Single points, in VASP unless another code is named, on r²SCAN+rVV10 structures that the learned potential PET-MAD searched, at 0 K with static nuclei. One-shot HSE06 is HSE06's energy and levels on r²SCAN+rVV10's orbitals, without self-consistency. r²SCAN+rVV10's bare surface energies, as means over Wulff shapes, against 17 measured on oxides, nearly all by calorimetry on powders: 28% off on average (our mark is 25%), and 7 are too large in size; the changes between them are 79% off (mark 50%), and 37 of 49 go the right way. This missed our marks. The measurements disagree too: monoclinic ZrO2 has 3.45 J/m² by its heat of solution (Radha et al., 2009), and 1.93 by that of adsorbing water (Drazin and Castro, 2015). r²SCAN+rVV10's shifts of the outer atoms, against 18 from diffraction on TiO2, Al2O3, MgO and ZnO: 64% off on average (our mark is 40%), and 12 are too large in size; 16 of 18 have the right sign. This missed our marks. A search with twice the effort, from another seed, found a lower form, by over 0.02 J/m², in 0 of 40 bare films that keep their phase. The largest gain was 0.00 J/m², or 0% of their mean surface energy. The records give the forms so found, but a film with no such start may have missed as much."], "members": [{"member": "1×1", "r²SCAN+rVV10": 406.8, "r²SCAN": 373.1, "PBEsol": 360.6, "LDA": 388.7, "one-shot HSE06": 371.4}, {"member": "1×2", "r²SCAN+rVV10": 402.5, "r²SCAN": 367.5, "PBEsol": 354.3, "LDA": 384.3, "one-shot HSE06": 362.0}], "agreement": {"margin": 3.0, "all methods": {"on_each_member's_sign": {"agree": 2, "disagree": 0}, "on_each_pair's_order": {"agree": 1, "disagree": 0}}, "r²SCAN against r²SCAN+rVV10": {"on_each_member's_sign": {"agree": 2, "disagree": 0}, "on_each_pair's_order": {"agree": 1, "disagree": 0}, "mean_difference": -34.3, "mean_absolute_difference_as_percent_of_the_mean_size": 8.5, "mean_absolute_difference_in_changes_between_members_as_percent_of_their_mean_size": 30.2}, "PBEsol against r²SCAN+rVV10": {"on_each_member's_sign": {"agree": 2, "disagree": 0}, "on_each_pair's_order": {"agree": 1, "disagree": 0}, "mean_difference": -47.2, "mean_absolute_difference_as_percent_of_the_mean_size": 11.7, "mean_absolute_difference_in_changes_between_members_as_percent_of_their_mean_size": 46.5}, "LDA against r²SCAN+rVV10": {"on_each_member's_sign": {"agree": 2, "disagree": 0}, "on_each_pair's_order": {"agree": 1, "disagree": 0}, "mean_difference": -18.2, "mean_absolute_difference_as_percent_of_the_mean_size": 4.5, "mean_absolute_difference_in_changes_between_members_as_percent_of_their_mean_size": 2.3}, "one-shot HSE06 against r²SCAN+rVV10": {"on_each_member's_sign": {"agree": 2, "disagree": 0}, "on_each_pair's_order": {"agree": 1, "disagree": 0}, "mean_difference": -38.0, "mean_absolute_difference_as_percent_of_the_mean_size": 9.4, "mean_absolute_difference_in_changes_between_members_as_percent_of_their_mean_size": 118.6}}}, {"quantity": "the film's gap, in eV", "methods_and_checks": ["Single points, in VASP unless another code is named, on r²SCAN+rVV10 structures that the learned potential PET-MAD searched, at 0 K with static nuclei. One-shot HSE06 is HSE06's energy and levels on r²SCAN+rVV10's orbitals, without self-consistency. The crystals' ionisation energies in HSE06, one-shot or self-consistent, against 9 from photoemission on oxides and GaN: 7% off on average (our mark is 10%), and 3 are too large in size; the changes between them are 71% off (mark 50%), and 24 of 27 go the right way. This missed our marks. A search with twice the effort, from another seed, found a lower form, by over 0.02 J/m², in 0 of 40 bare films that keep their phase. The largest gain was 0.00 J/m², or 0% of their mean surface energy. The records give the forms so found, but a film with no such start may have missed as much. One-shot gaps are wider than self-consistent ones by 10% in TiO2, 32% in CeO2, and within 5% of them in our other compounds that had both."], "members": [{"member": "1×1", "r²SCAN+rVV10": 4.21, "one-shot HSE06": 5.44}, {"member": "1×2", "r²SCAN+rVV10": 4.47, "one-shot HSE06": 5.68}], "agreement": {"margin": 0.05, "one-shot HSE06 against r²SCAN+rVV10": {"on_each_member's_sign": {"agree": 2, "disagree": 0}, "on_each_pair's_order": {"agree": 1, "disagree": 0}, "mean_difference": 1.22, "mean_absolute_difference_as_percent_of_the_mean_size": 28.1, "mean_absolute_difference_in_changes_between_members_as_percent_of_their_mean_size": 7.7}}}, {"quantity": "the crystal's ionisation energy through the film's faces, as their mean, in eV", "methods_and_checks": ["Single points, in VASP unless another code is named, on r²SCAN+rVV10 structures that the learned potential PET-MAD searched, at 0 K with static nuclei. One-shot HSE06 is HSE06's energy and levels on r²SCAN+rVV10's orbitals, without self-consistency. The crystals' ionisation energies in HSE06, one-shot or self-consistent, against 9 from photoemission on oxides and GaN: 7% off on average (our mark is 10%), and 3 are too large in size; the changes between them are 71% off (mark 50%), and 24 of 27 go the right way. This missed our marks. A search with twice the effort, from another seed, found a lower form, by over 0.02 J/m², in 0 of 40 bare films that keep their phase. The largest gain was 0.00 J/m², or 0% of their mean surface energy. The records give the forms so found, but a film with no such start may have missed as much. One-shot gaps are wider than self-consistent ones by 10% in TiO2, 32% in CeO2, and within 5% of them in our other compounds that had both."], "members": [{"member": "1×1", "r²SCAN+rVV10": 7.57, "one-shot HSE06": 8.29}, {"member": "1×2", "r²SCAN+rVV10": 7.53, "one-shot HSE06": 8.25}], "agreement": {"margin": 0.05, "one-shot HSE06 against r²SCAN+rVV10": {"on_each_member's_sign": {"agree": 2, "disagree": 0}, "on_each_pair's_order": {"agree": 0, "disagree": 0, "too_close_to_tell": 1}, "mean_difference": 0.72, "mean_absolute_difference_as_percent_of_the_mean_size": 9.5, "mean_absolute_difference_in_changes_between_members_as_percent_of_their_mean_size": null}}}, {"quantity": "the mean surface stress, in N/m", "methods_and_checks": ["Single points, in VASP unless another code is named, on r²SCAN+rVV10 structures that the learned potential PET-MAD searched, at 0 K with static nuclei. One-shot HSE06 is HSE06's energy and levels on r²SCAN+rVV10's orbitals, without self-consistency. It hasn't been checked against measurements. A search with twice the effort, from another seed, found a lower form, by over 0.02 J/m², in 0 of 40 bare films that keep their phase. The largest gain was 0.00 J/m², or 0% of their mean surface energy. The records give the forms so found, but a film with no such start may have missed as much."], "members": [{"member": "1×1", "r²SCAN+rVV10": 4.92}, {"member": "1×2", "r²SCAN+rVV10": 3.9}]}]}